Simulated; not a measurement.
{"formula": "U2OsAl3", "space_group": "P6_3/mmc", "property": "optical response and colour of a metal", "method": {"name": "r²SCAN", "program": "dft", "known_error": "In our tests on 21 metals, its reflectance near 633 nm missed the measured one by 4 percentage points in the median, but by 19 to 28 in copper, TiN and AuAl₂, and in an earlier test by 38 in VN."}, "notes": ["The spectrum is that of independent particles, without local fields or spin–orbit coupling. The free electrons' damping isn't calculated, but taken as 0.1 eV. The transitions between bands are smeared by 0.1 eV, and their lifetimes, which would smooth peaks and dips, are left out.", "A reflectance is a flat surface's at normal incidence, and the colour is that of its mirror reflection in daylight. They and ε are means over polarisations. The film is free-standing and has that mean ε, and the sunlight is AM1.5G. The sphere is far smaller than the wavelength, and a value for a range is a mean over photon energy.", "These are the figures of the magnetic order that is given, and can change much with that order. The plasma energy and colour can be far off if the moments are false. Correlation, which makes the electrons of a narrow f band heavier, is left out, so the real plasma energies are probably lower. r²SCAN misplaces the f levels of uranium, so the transitions from or to them are unreliable.", "The lowest plasmon is taken as the first energy at which ε₁ rises through zero with an ε₂ under 2, or under 5 if that zero is sharp. The strongest peak of energy loss can lie far higher. Over 8 eV ε₁ often grazes zero, so the plasmon can be many eV wide, and another zero could have counted. Its energy hasn't been tested against measurement.", "The remaining notes are on the crystal's structure and ground state.", "A partly filled 5f shell has several states in r²SCAN, and a calculation can end in one that is up to 0.1 eV per atom above the lowest, with another gap and another ranking of the magnetic orders. In our tests, r²SCAN's volumes for metals with moments on uranium ran from 4% too small to 7% too large.", "DFT can miss strong correlation in the 5f bands of uranium, so the real states at the Fermi level may be quite different.", "r²SCAN can give a metal moments that are too large, or that the real one lacks, and can choose the wrong order."], "caution": "The crystal's structure or ground state is in some doubt; see the notes after the results.", "values": {"unscreened_plasma_energy_of_free_electrons_eV": 2.62, "least_unscreened_plasma_energy_over_polarisations_eV": 2.54, "polarisation_of_plasmon_and_onset": "none, as they are those of the mean ε", "lowest_plasmon_eV": 15.96, "interband_onset_eV": null, "reflectance_percent": {"450 nm": 56, "550 nm": 60, "633 nm": 59, "650 nm": 59}, "permittivity_at_633_nm": {"ε1": 4.7, "ε2": 32}, "interband_ε2": {"0.5 eV": 37, "0.75 eV": 33, "1 eV": 36, "1.25 eV": 35, "1.5 eV": 36, "2 eV": 32, "3 eV": 17, "5 eV": 9.7}, "colour_CIELAB": {"L*": 82, "a*": -1, "b*": 3, "C*": 3}, "sunlight_absorbed_by_an_opaque_piece_percent": 42, "daylight_through_a_10_nm_film_percent": 15, "width_of_hyperbolic_range_eV": 0.0, "absorption_of_a_small_sphere_in_water_um2_per_um3": {"400 to 700 nm": 11, "700 to 1350 nm": 3.2}, "mean_interband_ε2_from_800_to_2500_nm": 35}, "structure": {"cell": {"a": 5.438, "c": 8.829}, "sites": [["U", "4f", "1/3", "2/3", 0.0486], ["Os", "2a", 0, 0, 0], ["Al", "6h", 0.8377, 0.6754, 0.25]], "relaxed_in": "r²SCAN", "starting_structure": "a calculated one from the Materials Project"}, "ground_state": {"method": "r²SCAN", "program": "dft", "energy_above_hull_meV_per_atom": 0, "magnetic_order": "ferromagnetic"}, "notes_on_the_results": {"notes": ["The free electrons' plasma energy is 2.62 eV (2.5 across c and 2.8 along c). The mean ε₁ first rises through zero at 0.41 eV, but with an ε₂ of 50 that is too damped to count as a plasmon. The lowest zero that is sharp, or has little loss, is the plasmon at 15.96 eV.", "The mean ε₂ of the transitions between bands is already over 1 at 0.3 eV, the lowest energy that is looked at, so no onset is given. A clear window, in which it stays under 1 just above the plasmon, is looked for only where the plasmon lies under 5 eV.", "At 633 nm, depending on the polarisation, it reflects 58% across c and 61% along c, a contrast of 3 points.", "The absorption of a small sphere of it in water has no strong, clear peak between 0.5 and 5 eV, but rises to 53 μm² per μm³ by 5 eV. The sphere's plasmon needs ε₁ near −3.5 and a small ε₂.", "From 4.62 eV to 4.82 eV, ε₁ is negative for one polarisation and positive for another, and that is the widest of several such stretches. But to count as hyperbolic it has to be larger in size than ε₂ in both, and no such range is 0.05 eV wide. Within that stretch it comes nearest at 4.72 eV, where ε is 0.34 + 11i across c and −2.9 + 8.1i along c.", "The remaining notes are on the crystal's structure and ground state.", "The ground state's moments on uranium are the spins alone, without the orbital moments that spin–orbit coupling brings. The real moments on uranium, and their order, may be quite different, and in many such metals they vanish."]}, "run_times": {"this_property": ["r²SCAN single point with independent-particle optics (12 atoms, 600 k-points, 124 empty bands, spin-polarised): 19 min on 16 vCPUs (AMD EPYC)."]}}